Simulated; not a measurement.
{"formula": "WMo3S8", "space_group": "P-6m2", "property": "band gap under pressure", "method": {"name": "r²SCAN+rVV10, from cells of slightly less and more volume with the shape and atoms relaxed, at 0 K", "program": "dft", "known_error": "In our tests of r²SCAN on nine mostly stiff crystals without moments, the gap's dE/d ln V was on average 1.0 eV from the measured one and its dE/dP 7 meV per GPa, though a soft crystal's error per GPa can be many times that."}, "notes": ["Its molecules, chains or layers are only weakly bound to one another, so the modulus, and any slope per GPa, is rough.", "The slopes leave out spin–orbit coupling, which can change them."], "caution": "The crystal's structure or ground state is in some doubt; see the notes after the results.", "structure": {"cell": {"a": 3.172, "c": 24.897}, "sites": [["W", "1a", 0, 0, 0], ["Mo", "1b", 0, 0, 0.5], ["Mo", "2h", "1/3", "2/3", 0.2503], ["S", "2g", 0, 0, 0.1878], ["S", "2g", 0, 0, 0.3128], ["S", "2h", "1/3", "2/3", 0.0627], ["S", "2h", "1/3", "2/3", 0.4375]], "relaxed_in": "r²SCAN+rVV10", "starting_structure": "a calculated one from the Alexandria database"}, "values": {"gap_slope_with_pressure_meV_per_GPa": null, "gap_slope_with_log_volume_eV": null, "least_direct_gap_slope_with_log_volume_eV": -1.22, "hydrostatic_bulk_modulus_GPa": 40.8}, "ground_state": {"method": "r²SCAN+rVV10", "program": "dft", "energy_above_hull_meV_per_atom": 0, "band_gap_eV": 1.0, "band_gap_with_spin_orbit_eV": 0.98, "magnetic_order": "none"}, "notes_on_the_results": {"notes": ["With 2% less and more volume (steps of 0.02 in ln V), and the shape and atoms relaxed, the pressure changes by +0.93 and −0.70 GPa, which is a bulk modulus of 40.8 GPa. Each 1% of volume changes a by 0.10% and c by 0.80%.", "The r²SCAN+rVV10 gap changes by −80 meV when squeezed and by +43 meV when stretched. Those make no single slope, as the bottom of the conduction bands moves to another k-point when stretched. The squeezed side alone gives a dE/d ln V of 4.02 eV and the stretched side 2.17, and neither counts as a result.", "The least direct gap changes by +24 meV when squeezed and by −25 meV when stretched, so its dE/d ln V is −1.22 eV and its dE/dP is 29.8 meV per GPa.", "The remaining notes are on the crystal's structure and ground state.", "The crystal's relaxation began in space group P3m1 with 12 atoms in the primitive cell, and ended within 0.03 Å of the higher symmetry of space group P-6m2.", "At its size, the gap in r²SCAN+rVV10 is typically 20 to 40% too narrow, by our tests, and can be under half the real one."]}, "run_times": {"this_property": ["r²SCAN+rVV10 relaxation in a fixed cell, 5 runs (12 atoms, 288 k-points): from 9 s (1 step) to 27 s (4 steps) on 16 vCPUs, summing to 74 s.", "r²SCAN+rVV10 single point with band energies, 3 runs (12 atoms): from 8 s (49 k-points, bands at 33 k-points) to 12 s (200 k-points, bands at 33 k-points) on 4 vCPUs (AMD EPYC), summing to 28 s.", "Together these used 22 vCPU-minutes."]}}